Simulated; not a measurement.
{"formula": "TiO2", "space_group": "I4_1/amd", "property": "electronic permittivity and Born charges", "method": {"name": "HSE06 perturbation theory, with the ions held, on the structure from r²SCAN", "program": "dft", "known_error": "In our tests of HSE06 on 19 crystals without moments, the electronic permittivity was typically 2% from the measured one, and at worst 35% too low."}, "notes": ["The indices and the reflectance, at normal incidence, hold well below the gap and above the vibrations, and the polarisability is by Clausius and Mossotti's relation. A single permittivity is a mean over directions, and the single index and the reflectance follow from the mean electronic permittivity. The principal indices are listed lowest first, and the birefringence is their spread.", "Tensors have x along a and y in the plane of a and b, and a Born tensor is that of the atom at its site's listed position, with a row for each direction of the field.", "The structure's stability wasn't tested in HSE06.", "The remaining notes are on the crystal's structure and ground state.", "The gap in r²SCAN is typically 20 to 30% too narrow, by our tests."], "values": {"electronic_permittivity": 5.32, "refractive_index": 2.31, "principal_refractive_indices": [2.263, 2.328, 2.328], "birefringence": 0.065, "reflectance_below_the_gap": 0.156, "electronic_polarisability_Å3_per_formula_unit": 4.82, "electronic_permittivity_tensor": [[5.42, 0, 0], [0, 5.42, 0], [0, 0, 5.12]], "born_charges_e": [{"site": "Ti", "mean": 5.99, "tensor": [[6.23, 0, 0], [0, 6.23, 0], [0, 0, 5.52]]}, {"site": "O", "mean": -3.0, "tensor": [[-1.11, 0, 0], [0, -5.12, 0], [0, 0, -2.76]]}]}, "measured": ["The measured electronic permittivity is 5.41, along c (quoted by Arrigoni and Madsen, arXiv:1912.07260, 2019).", "The measured electronic permittivity is 5.82, in the basal plane (quoted by Arrigoni and Madsen, arXiv:1912.07260, 2019).", "The measured refractive index is 2.49, for visible light polarised along c (quoted by Fleischer et al., U.S. Geological Survey Bulletin 1627, 1984).", "The measured refractive index is 2.56, for visible light polarised in the basal plane (quoted by Fleischer et al., U.S. Geological Survey Bulletin 1627, 1984).", "An index that is measured with visible or near-infrared light lies above its long-wavelength limit, and the more so the nearer the light is to the gap.", "Measured: electronic permittivity 6.25 (anatase, at 600 nm).", "Measured: refractive index 2.52 (anatase, powder, pigment).", "Measured: refractive index 2.5612 (anatase, at 589.3 nm).", "Measured: refractive index 2.55 (anatase, in air).", "Measured: size of the birefringence 0.073 (anatase, at 589 nm).", "Measured: size of the birefringence 0.073 (anatase, at 589 nm, uniaxial negative)."], "structure": {"origin_choice": 2, "cell": {"a": 3.778, "c": 9.584}, "sites": [["Ti", "4a", 0, 0.75, 0.125], ["O", "8e", 0, 0.25, 0.0823]], "relaxed_in": "r²SCAN", "starting_structure": "a measured one from the Crystallography Open Database"}, "ground_state": {"method": "r²SCAN", "program": "dft", "energy_above_hull_meV_per_atom": 0, "magnetic_order": "none"}, "run_times": {"this_property": ["HSE06 single point (6 atoms, 75 k-points): 7 s on 16 vCPUs (Intel Xeon).", "HSE06 DFPT permittivity and Born charges with their ground state (6 atoms, 75 k-points, 144-point k-mesh for the field's response in a reduced basis, 4×4×4 k-mesh for the exact exchange in that response): 7.8 min on 16 vCPUs (Intel Xeon).", "Together these used 2.1 vCPU-hours."]}}